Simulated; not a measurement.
{"subject": "A step of wet etching: the Si–O bond of SiF₃–OSiH₃, attacked in water by H₃O⁺ (hydrolysis), with 1 further water molecule", "context": "The cluster is a free molecule that stands for one site of SiO₂, with no lattice to hold it. The etchant is met in acid baths. Clusters and etchants are crossed systematically, so this needn't be a workable etch, and one step's rate isn't a film's etch rate.", "cluster_smiles": "F[Si:1](F)(F)[O:2][SiH3]", "etchant_smiles": "[OH3+:3]", "numbered_atoms": "1 is the centre, 2 leaves it, and 3 or an atom like it attacks. Protons on N, O, S and halogens are free to move, so the names are of the starting forms.", "total_charge": 1, "method": {"search": "A learned potential (OrbMol-v2), with a correction for the solvent that we fitted to DFT, searched at random for the complexes, intermediates and saddles, with protons passing directly or by way of the other molecules. It kept only paths on which the named etchant breaks the named bond, though a water may bind the centre too, and which leave the cluster's other bonds whole. So an attack by another of the molecules, on another bond or on a capping group may be faster. Most of that search ran on a quicker network that we taught to copy the potential, which then refined the lowest. All structures are closed shells, so no path by way of radicals, or of the solid's own electrons and holes, was searched.", "structures_and_vibrations": "B3LYP-D4 in PySCF, in a C-PCM continuum of water with SMD's radii (but at least 2 Å for metals), then converged the lowest candidates, followed each saddle downhill to both its ends by relaxations in short steps, and gave the vibrations, by differences of its forces. Its basis is def2-SVP on H to F, and def2-TZVP on heavier atoms without the main groups' f functions, with diffuse functions on N, chalcogens and halogens. Every structure, vibration and energy here is from DFT or beyond. ", "energies": "Final energies are single points by PySCF, in the def2-TZVPD basis with density fitting, in SMD's continuum of water at 25 °C, with SMD18's radii for Br and I and at least 2 Å for each metal. Elements past Kr have def2's scalar-relativistic core potentials, and there is no other relativity, no spin–orbit coupling and no counterpoise correction. The second continuum is C-PCM, with 1.2 times the van der Waals radii (1.32 Å for H, and at least 2.4 Å for metals) and no surface tensions. The values in a vacuum are on the same structures. There most ions with two or more negative charges don't bind their last electrons, which only the basis holds in. CCSD(T) is a composite estimate of its basis limit in a vacuum, with ωB97M-V's solvation energy added: Hartree–Fock in quadruple zeta, MP2's correlation extrapolated from triple and quadruple zeta (both by PySCF), and Psi4's DLPNO-CCSD(T) less its local MP2 in triple zeta, with its normal cut-offs, but for a tight one on pairs and looser ones on triples. The bases are jun-cc-pV(n+d)Z for H, B to F and Al to Cl, cc-pwCVnZ for the d block, and aug-cc-pwCVnZ less its highest diffuse shell for the heavier p block, with core potentials from Cu on. The d block's outer cores and the heavier p block's d shells are correlated, and other cores are frozen. On 14 small reactions of ours, the local approximation was 0.014 eV (0.6% of their mean size) from canonical CCSD(T) on average, and at most 0.04 eV (3%), and bound every complex a little too weakly.", "charges_and_bond_orders": "Charges, Wiberg's bond orders (both in intrinsic atomic orbitals) and frontier levels are ωB97M-V's in SMD. Atoms are numbered by their lines in that point's own structure, and angles are in degrees.", "free_energies": "A free energy adds to each method's energy the zero-point and thermal terms of a rigid rotor and harmonic oscillator, with Grimme's free-rotor entropy for soft modes, at 1 mol/L. Each state is the lowest arrangement that was found for it, with no symmetry number or entropy of conformers, so values are for one bond. Changes of conformer and of hydrogen bonds, the moves of protons away from an intermediate's centre or within the reactants' and products' complexes, and a metal's uptake of water are all taken to be fast.", "barriers_and_rates": "The barrier is the largest rise in free energy along the path, from the separate reactants, their complex, or any intermediate that is reached before that rise's top. B3LYP-D4, with estimated thermal terms, judges which minima off the path are so reached. But where such a minimum seemed deep enough to raise the barrier, and its way in lay within about 30 kJ/mol of that top, ωB97M-V at 25 °C settles it for all methods. Every method's barrier is along the path that is lowest by ωB97M-V, which needn't be its own lowest. Rates are Eyring's, with no tunnelling or recrossing. The continuum is that of pure water at 25 °C at every temperature, which is a rough stand-in for a hot or concentrated bath, and its own entropy is counted in the energy. Bringing molecules together costs a gas's entropy here, so a barrier from the separate reactants probably grows too fast with temperature, by roughly 15 kJ/mol in 100 K, and these rates give no reliable activation energy."}, "known_errors": "These calculations missed their check against measurements, in every method. On 31 measured rates of molecules in water, ωB97M-V's barriers are 13 kJ/mol (17%) off on average, which is over a hundredfold in rate. It orders 49 of 53 clearly different pairs of molecules' rates rightly, but its differences are about as far off as the measured ones are large. Against 19 etch rates of Si, Ge and their compounds, each taken as one site's barrier, it's 27 kJ/mol (30%) off, and orders only 16 of 21 clear pairs rightly, so it doesn't predict selectivities. Its 22 activation energies are 30 kJ/mol (51%) too low on average. No molecule tested an oxidation, fluoride's attack on Si, or any bond of Si or Ge but Si–O, and nothing tested HfO₂, ZrO₂, a low-k film or any III–V compound but AlN. For Si–O bonds, ωB97M-V's barriers are 13 kJ/mol (19%) too high on average for four methylsiloxanes with H₃O⁺ and OH⁻, but 30 (30%) too low against six etch rates of silica. The continuum alone hydrates a small ion too weakly, so with few waters the separate reactants lie too high, by tens of kJ/mol where there are none, and the levels above them are too low. The barrier can still be much higher, with so little water to carry a proton or hydrate the group that leaves. Water's own path also runs in such a bath, so a barrier above water's doesn't mean that this etchant slows the step. In our own tests, three new searches in place of the one, with an earlier and less thorough way of following them up, moved 102 barriers by 4 kJ/mol (6%) on average, 13 of them by over 10, and by at most 26. Converging and vibrating the structures again in a triple-zeta basis on every atom moved 21 smaller cases' barriers by 1.2 kJ/mol (1.4%) on average, and by at most 4. The forces leave out the grid's response. Adding it, on a finer grid, moved 34 structures' free energies by 0.3 kJ/mol on average (0.4% of a typical barrier), and by at most 3.", "separate_reactants": {"about": "The zero of every level is the cluster alone at 1 mol/L, and the etchant together with its waters at 1 mol/L, each in the continuum.", "cluster": {"centre": "Si2", "centre's_charge": 2.16, "centre's_neighbours": [{"atoms": "Si2–O5", "group": "O(Si), which leaves", "length_ang": 1.569, "bond_order": 0.81, "charge": -1.02, "hydrogen_bonds_accepted": 0}, {"atoms": "Si2–F1", "group": "F", "length_ang": 1.585, "bond_order": 0.66, "charge": -0.57, "hydrogen_bonds_accepted": 0, "angle_from_the_leaving_atom": 112}, {"atoms": "Si2–F3", "group": "F", "length_ang": 1.586, "bond_order": 0.66, "charge": -0.57, "hydrogen_bonds_accepted": 0, "angle_from_the_leaving_atom": 112}, {"atoms": "Si2–F4", "group": "F", "length_ang": 1.586, "bond_order": 0.66, "charge": -0.57, "hydrogen_bonds_accepted": 0, "angle_from_the_leaving_atom": 112}], "highest_filled_eV": -11.712, "lowest_empty_eV": 0.612}, "etchant_with_its_waters": {"molecules": "H₃O⁺ + H₂O", "highest_filled_eV": -13.067}}, "mechanism": "associative: the centre takes a new group, and the bond breaks afterwards", "lowest_path_found": [{"point": "the reactants' complex", "molecules": "Si₂H₃OF₃ + H₃O⁺ + H₂O", "free_energy_at_25_C_kJ_per_mol": {"ωB97M-V": 32.8, "PBE0-D3(BJ)": 32.6, "r²SCAN-D4": 32.6, "LC-ωPBE-D3(BJ)": 33.0, "CCSD(T)": 34.9, "ωB97M-V in C-PCM": 39.3}, "energy_without_thermal_terms_by_ωB97M-V_kJ_per_mol": -13.1, "centre": "Si2", "centre's_charge": 2.14, "centre's_neighbours": [{"atoms": "Si2–O5", "group": "O(Si), which leaves", "length_ang": 1.572, "bond_order": 0.81, "charge": -1.02, "hydrogen_bonds_accepted": 0}, {"atoms": "Si2–F1", "group": "F", "length_ang": 1.585, "bond_order": 0.66, "charge": -0.57, "hydrogen_bonds_accepted": 0, "angle_from_the_leaving_atom": 113}, {"atoms": "Si2–F3", "group": "F", "length_ang": 1.585, "bond_order": 0.66, "charge": -0.57, "hydrogen_bonds_accepted": 0, "angle_from_the_leaving_atom": 114}, {"atoms": "Si2–F4", "group": "F", "length_ang": 1.589, "bond_order": 0.66, "charge": -0.57, "hydrogen_bonds_accepted": 0, "angle_from_the_leaving_atom": 110}]}, {"point": "saddle 1", "what": "Between the two ends of its descents, Si2–O7 forms.", "unstable_mode_per_cm": "200i", "that_mode_mostly_changes": ["Si2–O7"], "free_energy_at_25_C_kJ_per_mol": {"ωB97M-V": 80.0, "PBE0-D3(BJ)": 87.7, "r²SCAN-D4": 85.4, "LC-ωPBE-D3(BJ)": 87.4, "CCSD(T)": 84.1, "ωB97M-V in C-PCM": 87.8}, "energy_without_thermal_terms_by_ωB97M-V_kJ_per_mol": 15.8, "centre": "Si2", "centre's_charge": 2.08, "centre's_neighbours": [{"atoms": "Si2–O5", "group": "O(Si), which leaves", "length_ang": 1.634, "bond_order": 0.71, "charge": -0.99, "hydrogen_bonds_accepted": 1}, {"atoms": "Si2–F1", "group": "F", "length_ang": 1.592, "bond_order": 0.65, "charge": -0.56, "hydrogen_bonds_accepted": 0, "angle_from_the_leaving_atom": 118}, {"atoms": "Si2–F3", "group": "F", "length_ang": 1.594, "bond_order": 0.65, "charge": -0.57, "hydrogen_bonds_accepted": 0, "angle_from_the_leaving_atom": 118}, {"atoms": "Si2–F4", "group": "F", "length_ang": 1.623, "bond_order": 0.6, "charge": -0.59, "hydrogen_bonds_accepted": 0, "angle_from_the_leaving_atom": 100}, {"atoms": "Si2–O7", "group": "OH₂", "length_ang": 2.227, "bond_order": 0.24, "charge": -0.69, "hydrogen_bonds_accepted": 0, "angle_from_the_leaving_atom": 83}]}, {"point": "intermediate 1", "what": "an adduct", "molecules": "Si₂H₅O₂F₃ + H₃O⁺", "free_energy_at_25_C_kJ_per_mol": {"ωB97M-V": 73.0, "PBE0-D3(BJ)": 79.8, "r²SCAN-D4": 77.5, "LC-ωPBE-D3(BJ)": 76.5, "CCSD(T)": 77.3, "ωB97M-V in C-PCM": 85.2}, "energy_without_thermal_terms_by_ωB97M-V_kJ_per_mol": 7.3, "centre": "Si2", "centre's_charge": 2.06, "centre's_neighbours": [{"atoms": "Si2–O5", "group": "O(Si), which leaves", "length_ang": 1.655, "bond_order": 0.68, "charge": -0.98, "hydrogen_bonds_accepted": 1}, {"atoms": "Si2–F1", "group": "F", "length_ang": 1.607, "bond_order": 0.63, "charge": -0.58, "hydrogen_bonds_accepted": 0, "angle_from_the_leaving_atom": 121}, {"atoms": "Si2–F3", "group": "F", "length_ang": 1.609, "bond_order": 0.63, "charge": -0.58, "hydrogen_bonds_accepted": 0, "angle_from_the_leaving_atom": 119}, {"atoms": "Si2–F4", "group": "F", "length_ang": 1.649, "bond_order": 0.57, "charge": -0.6, "hydrogen_bonds_accepted": 0, "angle_from_the_leaving_atom": 95}, {"atoms": "Si2–O7", "group": "OH₂", "length_ang": 1.94, "bond_order": 0.37, "charge": -0.67, "hydrogen_bonds_accepted": 0, "angle_from_the_leaving_atom": 86}], "imaginary_modes_counted_as_real_per_cm": ["50i"]}, {"point": "saddle 2", "what": "Between the two ends of its descents, H12 moves from O7 to O5 and H16 moves from O8 to O7.", "unstable_mode_per_cm": "62i", "that_mode_mostly_changes": ["O7–H16", "O7–H12"], "free_energy_at_25_C_kJ_per_mol": {"ωB97M-V": 105.8, "PBE0-D3(BJ)": 109.6, "r²SCAN-D4": 108.2, "LC-ωPBE-D3(BJ)": 107.4, "CCSD(T)": 109.3, "ωB97M-V in C-PCM": 107.7}, "energy_without_thermal_terms_by_ωB97M-V_kJ_per_mol": 37.1, "centre": "Si2", "centre's_charge": 2.08, "centre's_neighbours": [{"atoms": "Si2–O5", "group": "OH(Si), which leaves", "length_ang": 1.781, "bond_order": 0.51, "charge": -0.83, "hydrogen_bonds_accepted": 0}, {"atoms": "Si2–F1", "group": "F", "length_ang": 1.631, "bond_order": 0.6, "charge": -0.58, "hydrogen_bonds_accepted": 0, "angle_from_the_leaving_atom": 86}, {"atoms": "Si2–F3", "group": "F", "length_ang": 1.624, "bond_order": 0.61, "charge": -0.59, "hydrogen_bonds_accepted": 0, "angle_from_the_leaving_atom": 154}, {"atoms": "Si2–F4", "group": "F", "length_ang": 1.596, "bond_order": 0.64, "charge": -0.58, "hydrogen_bonds_accepted": 0, "angle_from_the_leaving_atom": 101}, {"atoms": "Si2–O8", "group": "OH₂", "length_ang": 1.784, "bond_order": 0.5, "charge": -0.68, "hydrogen_bonds_accepted": 0, "angle_from_the_leaving_atom": 84}], "other_changing_bonds": [{"atoms": "O5–H12", "length_ang": 1.038, "bond_order": 0.62}, {"atoms": "O7–H12", "length_ang": 1.509, "bond_order": 0.19}, {"atoms": "O7–H16", "length_ang": 1.629, "bond_order": 0.13}]}, {"point": "intermediate 2", "what": "an adduct", "molecules": "Si₂H₅O₂F₃ + H₃O⁺", "free_energy_at_25_C_kJ_per_mol": {"ωB97M-V": 77.1, "PBE0-D3(BJ)": 82.7, "r²SCAN-D4": 81.0, "LC-ωPBE-D3(BJ)": 80.0, "CCSD(T)": 81.3, "ωB97M-V in C-PCM": 83.4}, "energy_without_thermal_terms_by_ωB97M-V_kJ_per_mol": 15.0, "centre": "Si2", "centre's_charge": 2.07, "centre's_neighbours": [{"atoms": "Si2–O5", "group": "OH(Si), which leaves", "length_ang": 1.967, "bond_order": 0.35, "charge": -0.82, "hydrogen_bonds_accepted": 0}, {"atoms": "Si2–F1", "group": "F", "length_ang": 1.612, "bond_order": 0.61, "charge": -0.57, "hydrogen_bonds_accepted": 0, "angle_from_the_leaving_atom": 83}, {"atoms": "Si2–F3", "group": "F", "length_ang": 1.635, "bond_order": 0.59, "charge": -0.61, "hydrogen_bonds_accepted": 0, "angle_from_the_leaving_atom": 178}, {"atoms": "Si2–F4", "group": "F", "length_ang": 1.606, "bond_order": 0.63, "charge": -0.58, "hydrogen_bonds_accepted": 0, "angle_from_the_leaving_atom": 86}, {"atoms": "Si2–O8", "group": "OH", "length_ang": 1.652, "bond_order": 0.69, "charge": -0.83, "hydrogen_bonds_accepted": 1, "angle_from_the_leaving_atom": 88}], "imaginary_modes_counted_as_real_per_cm": ["110i"]}, {"point": "saddle 3", "what": "Between the two ends of its descents, Si2–O5 breaks.", "unstable_mode_per_cm": "58i", "that_mode_mostly_changes": ["Si2–O5"], "free_energy_at_25_C_kJ_per_mol": {"ωB97M-V": 76.9, "PBE0-D3(BJ)": 83.5, "r²SCAN-D4": 81.3, "LC-ωPBE-D3(BJ)": 82.8, "CCSD(T)": 80.7, "ωB97M-V in C-PCM": 82.8}, "energy_without_thermal_terms_by_ωB97M-V_kJ_per_mol": 19.1, "note": "By ωB97M-V, with the thermal terms, it lies under a neighbouring minimum, and so is no barrier from that side.", "centre": "Si2", "centre's_charge": 2.1, "centre's_neighbours": [{"atoms": "Si2–O5", "group": "OH(Si), which leaves", "length_ang": 2.28, "bond_order": 0.21, "charge": -0.85, "hydrogen_bonds_accepted": 0}, {"atoms": "Si2–F1", "group": "F", "length_ang": 1.593, "bond_order": 0.64, "charge": -0.56, "hydrogen_bonds_accepted": 0, "angle_from_the_leaving_atom": 79}, {"atoms": "Si2–F3", "group": "F", "length_ang": 1.609, "bond_order": 0.62, "charge": -0.59, "hydrogen_bonds_accepted": 0, "angle_from_the_leaving_atom": 179}, {"atoms": "Si2–F4", "group": "F", "length_ang": 1.59, "bond_order": 0.65, "charge": -0.57, "hydrogen_bonds_accepted": 0, "angle_from_the_leaving_atom": 81}, {"atoms": "Si2–O7", "group": "OH", "length_ang": 1.633, "bond_order": 0.72, "charge": -0.84, "hydrogen_bonds_accepted": 1, "angle_from_the_leaving_atom": 82}], "other_imaginary_modes_counted_as_real_per_cm": ["78i"]}, {"point": "the products' complex", "molecules": "SiHOF₃ + SiH₄O + H₃O⁺", "free_energy_at_25_C_kJ_per_mol": {"ωB97M-V": 59.9, "PBE0-D3(BJ)": 59.0, "r²SCAN-D4": 61.4, "LC-ωPBE-D3(BJ)": 62.4, "CCSD(T)": 59.7, "ωB97M-V in C-PCM": 63.2}, "energy_without_thermal_terms_by_ωB97M-V_kJ_per_mol": 5.2, "centre": "Si2", "centre's_charge": 2.16, "centre's_neighbours": [{"atoms": "Si2–O5", "group": "OH(Si), which leaves", "length_ang": 4.373, "bond_order": 0, "charge": -0.84, "hydrogen_bonds_accepted": 1}, {"atoms": "Si2–F1", "group": "F", "length_ang": 1.579, "bond_order": 0.67, "charge": -0.56, "hydrogen_bonds_accepted": 0}, {"atoms": "Si2–F3", "group": "F", "length_ang": 1.58, "bond_order": 0.68, "charge": -0.56, "hydrogen_bonds_accepted": 0}, {"atoms": "Si2–F4", "group": "F", "length_ang": 1.58, "bond_order": 0.67, "charge": -0.56, "hydrogen_bonds_accepted": 0}, {"atoms": "Si2–O8", "group": "OH", "length_ang": 1.607, "bond_order": 0.77, "charge": -0.87, "hydrogen_bonds_accepted": 1}]}], "barrier": {"at_25_C_kJ_per_mol": {"ωB97M-V": 105.8, "PBE0-D3(BJ)": 109.6, "r²SCAN-D4": 108.2, "LC-ωPBE-D3(BJ)": 107.4, "CCSD(T)": 109.3, "ωB97M-V in C-PCM": 107.7}, "range_over_the_methods_kJ_per_mol": 3.8, "that_range_as_percent_of_ωB97M-V's_barrier": 4, "by_ωB97M-V_it_runs": "from the separate reactants to saddle 2", "its_parts_by_ωB97M-V_kJ_per_mol": {"energy_in_a_vacuum": 23.5, "the_continuum": 13.5, "zero_point_energy": 17.6, "thermal_enthalpy": -4.9, "minus_T_times_entropy": 55.9}, "the_same_rise_by_the_structures'_B3LYP-D4_kJ_per_mol": 113.5}, "rates": [{"celsius": 25, "barrier_by_ωB97M-V_kJ_per_mol": 105.8, "log10_of_the_rate_per_second_with_1_mol_per_L_of_etchant": {"ωB97M-V": -5.7, "PBE0-D3(BJ)": -6.4, "r²SCAN-D4": -6.2, "LC-ωPBE-D3(BJ)": -6.0, "CCSD(T)": -6.4, "ωB97M-V in C-PCM": -6.1}, "log10_of_the_dilute_rate_constant_from_the_separate_reactants_by_ωB97M-V_L_per_mol_s": -5.7}, {"celsius": 80, "barrier_by_ωB97M-V_kJ_per_mol": 115.7, "log10_of_the_rate_per_second_with_1_mol_per_L_of_etchant": {"ωB97M-V": -4.2, "PBE0-D3(BJ)": -4.8, "r²SCAN-D4": -4.6, "LC-ωPBE-D3(BJ)": -4.5, "CCSD(T)": -4.8, "ωB97M-V in C-PCM": -4.5}}, {"celsius": 160, "barrier_by_ωB97M-V_kJ_per_mol": 130.1, "log10_of_the_rate_per_second_with_1_mol_per_L_of_etchant": {"ωB97M-V": -2.7, "PBE0-D3(BJ)": -3.2, "r²SCAN-D4": -3.0, "LC-ωPBE-D3(BJ)": -2.9, "CCSD(T)": -3.2, "ωB97M-V in C-PCM": -3.0}}], "net_reaction": {"about": "That bond's reaction with the neutral reagent, between separate molecules in the continuum with no explicit water, each at 1 mol/L but for water, which is pure. Against eight measured equilibria, ωB97M-V's net reactions are 28 kJ/mol (109%) too favourable for the four in which HF replaces a borate's OH, and 6 (47%) off on average for the rest.", "smiles": "F[Si](F)(F)O[SiH3] + O >> O[SiH3] + O[Si](F)(F)F", "free_energy_at_25_C_kJ_per_mol": {"ωB97M-V": 1.5, "PBE0-D3(BJ)": 1.7, "r²SCAN-D4": 0.1, "LC-ωPBE-D3(BJ)": 3.7, "CCSD(T)": 4.0, "ωB97M-V in C-PCM": 2.2}, "energy_without_thermal_terms_by_ωB97M-V_kJ_per_mol": 16.2}, "other_saddles_or_held_points": {"about": "These are the structures' own B3LYP-D4 energies, with no thermal terms, above the reactants' complex. None is on the paths above.", "list": [{"between": ["intermediate 1", "an adduct"], "is_a_saddle": true, "energy_kJ_per_mol": 71.9, "changing_bonds_ang": ["O–H 2.32"]}, {"between": ["the products' complex", "an adduct"], "is_a_saddle": true, "energy_kJ_per_mol": 77.3, "changing_bonds_ang": ["Si–O 2.75"]}, {"between": ["intermediate 1", "an adduct"], "is_a_saddle": true, "energy_kJ_per_mol": 78.6, "changing_bonds_ang": ["Si–O 2.65", "O–H 1.75"]}, {"between": ["intermediate 2", "an adduct"], "is_a_saddle": true, "energy_kJ_per_mol": 82.1, "changing_bonds_ang": ["Si–O 2.74", "O–H 1.77"]}]}, "starts_in_the_search": 12970, "doubts": ["Some of these results are doubtful; see the notes after them."], "series": ["Si–OSiH₃, with OH or F on the centre, in which what changes is the number of F groups on the centre", "Si–OSiH₃, with F or OSiH₃ on the centre, in which what changes is the number of OSiH₃ groups on the centre", "SiF₃ bound to another Si through O, in which what changes is the group that leaves", "Si–OSiH₃, with F or CH₃ on the centre, in which what changes is the number of CH₃ groups on the centre", "SiF₃ bound to SiH₃ through a bridge, in which what changes is the bridge", "SiF₃–OSiH₃ with each etchant"], "structures_ang": {"the separate cluster": ["F -0.840 -1.371 2.127", "Si -1.008 -0.107 1.184", "F -0.867 1.173 2.108", "F -2.503 -0.129 0.655", "O 0.038 -0.112 0.014", "Si 1.081 0.096 -1.262", "H 1.416 1.532 -1.351", "H 0.395 -0.367 -2.486", "H 2.287 -0.714 -0.989"], "the reactants' complex": ["F 1.627 1.703 -0.182", "Si 0.495 1.789 0.924", "F 1.082 1.195 2.271", "F 0.282 3.339 1.196", "O -0.856 1.122 0.475", "Si -2.153 0.111 0.240", "O 0.908 -1.127 -1.988", "O 1.273 -1.203 0.416", "H -3.375 0.864 0.588", "H -1.989 -1.069 1.115", "H -2.162 -0.286 -1.183", "H 0.597 -0.230 -2.216", "H 0.196 -1.743 -2.246", "H 1.072 -1.189 -0.875", "H 2.213 -1.348 0.619", "H 0.789 -1.929 0.846"], "saddle 1": ["F 2.267 -1.046 0.298", "Si 0.788 -1.275 -0.243", "F 0.025 -2.577 0.270", "F 1.158 -1.810 -1.731", "O -0.099 0.041 -0.630", "Si -0.976 0.404 -2.045", "O 0.364 -0.609 1.838", "O 0.116 1.975 1.161", "H -0.023 0.733 -3.123", "H -1.796 -0.776 -2.385", "H -1.805 1.568 -1.677", "H 0.994 -0.955 2.495", "H -0.024 1.349 0.379", "H -0.516 -0.869 2.166", "H 0.231 1.350 1.920", "H -0.701 2.496 1.305"], "intermediate 1": ["F 2.281 -1.281 0.197", "Si 0.707 -1.326 -0.125", "F -0.114 -2.642 0.305", "F 0.917 -1.822 -1.684", "O -0.133 0.044 -0.516", "Si -0.835 0.442 -2.016", "O 0.532 -0.741 1.717", "O -0.293 2.089 1.058", "H 0.231 0.727 -2.996", "H -1.696 -0.676 -2.449", "H -1.631 1.653 -1.730", "H 1.125 -1.147 2.375", "H -0.208 1.242 0.482", "H -0.359 -0.724 2.112", "H 0.520 2.185 1.595", "H -1.045 1.976 1.675"], "saddle 2": ["F -1.482 1.458 1.354", "Si -0.963 -0.083 1.225", "F -1.086 -0.307 2.829", "F -2.193 -0.894 0.611", "O -0.132 0.454 -0.255", "Si -0.270 2.003 -1.063", "O 1.401 -1.388 -1.040", "O 0.324 -1.317 1.284", "H -1.693 2.208 -1.373", "H 0.554 1.780 -2.264", "H 0.298 3.022 -0.166", "H 0.494 -0.222 -0.731", "H 1.122 -2.002 -1.742", "H 2.339 -1.180 -1.193", "H 0.410 -1.931 2.037", "H 0.877 -1.601 0.488"], "intermediate 2": ["F 0.755 1.204 1.340", "Si 0.198 0.938 -0.150", "F 1.505 1.573 -0.899", "F -0.851 1.986 -0.766", "O -1.344 0.196 0.819", "Si -1.533 -0.036 2.521", "O 1.967 -1.193 -2.686", "O 0.373 -0.540 -0.868", "H -0.409 -0.880 2.960", "H -2.836 -0.716 2.646", "H -1.533 1.289 3.166", "H 1.877 -0.576 -3.440", "H 2.888 -1.127 -2.363", "H 1.309 -0.898 -1.919", "H -2.142 0.053 0.275", "H -0.223 -1.271 -0.635"], "saddle 3": ["F -2.000 0.239 -0.440", "Si -0.561 0.209 -1.123", "F -0.685 1.495 -2.083", "F -0.370 -0.933 -2.212", "O -0.403 -1.596 0.261", "Si -1.494 -2.042 1.479", "O 0.732 0.690 -0.250", "O 2.172 2.751 -0.590", "H -1.667 -0.847 2.327", "H -0.882 -3.162 2.226", "H -2.777 -2.454 0.872", "H 1.054 0.114 0.465", "H 0.191 -2.283 -0.087", "H 1.587 1.909 -0.435", "H 1.985 3.406 0.114", "H 3.117 2.505 -0.523"], "the products' complex": ["F 0.022 1.757 -0.829", "Si -0.621 0.978 -2.043", "F -0.270 1.749 -3.377", "F -2.192 1.019 -1.887", "O 0.656 -0.299 1.939", "Si -0.915 0.276 2.137", "O 1.570 -1.477 -0.092", "O -0.022 -0.513 -2.008", "H -1.531 -0.365 3.320", "H -0.897 1.746 2.299", "H -1.603 -0.123 0.894", "H 1.020 -1.147 -0.862", "H 2.497 -1.215 -0.255", "H 1.230 -0.991 0.767", "H -0.247 -1.196 -2.663", "H 1.301 -0.201 2.660"]}, "notes_on_the_results": {"doubts": ["For intermediate 2: a further imaginary mode of 110i cm⁻¹ remained, though it was pushed along that mode and relaxed again."]}, "run_times": ["search by a learned potential (OrbMol-v2) plus a model of solvation (16 atoms): 971 s on 16 vCPUs (AMD EPYC).", "convergence of saddles, with the descents to their ends, by B3LYP-D4 in C-PCM water, in PySCF, 9 runs (16 atoms): 308 to 2,261 s each on 4 vCPUs (AMD EPYC, Intel Xeon).", "relaxation of the lowest candidates by B3LYP-D4 in C-PCM water, in PySCF, 12 runs (3 to 16 atoms): 15 to 503 s each on 4 vCPUs (AMD EPYC, Intel Xeon).", "vibrations by B3LYP-D4 in C-PCM water, in PySCF, 7 runs (16 atoms): 183 to 238 s each on 16 vCPUs (AMD EPYC, Intel Xeon).", "def2-TZVPD single points in PySCF, in four functionals in SMD water, and in ωB97M-V also in C-PCM and a vacuum, 16 runs (3 to 16 atoms): 18 to 368 s each on 4 vCPUs (AMD EPYC, Intel Xeon).", "search by a learned potential (OrbMol-v2) plus a model of solvation, 5 runs (3 to 9 atoms): 10 to 175 s each on 4 vCPUs (AMD EPYC).", "vibrations by B3LYP-D4 in C-PCM water, in PySCF, 5 runs (3 to 9 atoms): 7 to 130 s each on 4 vCPUs (AMD EPYC)."]}